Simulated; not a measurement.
{"formula": "Cs2Sb", "space_group": "Pnma", "property": "the band gap in the modified Becke–Johnson potential, a semilocal stand-in for a hybrid", "method": {"name": "the mBJ potential, starting from the crystal as relaxed in r²SCAN+rVV10", "program": "VASP 6.6.1", "run_in": "mBJ", "in_general": "Tran and Blaha's potential (2009) is made for gaps. It is self-consistent on the ground state's structure and magnetic order, without spin–orbit coupling. In our tests against measured gaps, it erred by 0.2 eV without bias for 29 common s–p semiconductors, where r²SCAN was 0.55 too low. mBJ averaged 0.7 too low for wide-gap insulators, 0.4 for empty d shells and 1.3 for copper(I). Open d shells can be far off. VASP gives the potential and its levels, and our own scripts find the band edges.", "caveats": ["The authors of mBJ fitted its two parameters to the measured band gaps of 23 solids, and this crystal may have been among them."]}, "values": {"band_gap_in_mBJ_in_eV": 1.13, "excess_of_the_least_direct_gap_over_the_band_gap_in_mBJ_in_eV": 0.04}, "structure": {"cell": {"a": 16.051, "b": 6.346, "c": 11.129}, "sites": [["Cs", "4c", 0.0048, 0.25, 0.1727], ["Cs", "4c", 0.207, 0.25, 0.9123], ["Cs", "4c", 0.255, 0.25, 0.245], ["Cs", "4c", 0.4416, 0.25, 0.918], ["Sb", "4c", 0.1665, 0.25, 0.569], ["Sb", "4c", 0.347, 0.25, 0.5959]], "relaxed_in": "r²SCAN+rVV10", "starting_structure": "a measured one from the Crystallography Open Database"}, "notes_on_the_results": {"notes": ["Band gap in mBJ, by VASP, on the structure that r²SCAN+rVV10 gave: 1.13 eV, indirect, from a point near k = (0.42, 0.29, 0.06) to Γ. The least direct gap is 1.17 eV, at Γ. Here k is in the reciprocal axes of the conventional cell.", "The potential's strength c, which follows from the cell's mean of |∇ρ|/ρ, is 1.21. Becke and Johnson's own potential has c = 1.", "Band gap in r²SCAN+rVV10 itself, by our DFT code in the ground state: 0.59 eV, indirect, from a point near k = (0.37, 0.26, 0) to Γ."]}, "run_times": {"this_calculation": ["VASP, mBJ ground state and band-edge search (24 atoms, 24 k-points): 15 min on 16 vCPUs (Intel Xeon)."]}}